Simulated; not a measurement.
{"reaction": "BBr3(NCMe) → BBr3 + MeCN", "what": "Loss of NCMe from (acetonitrile)tribromoboron as a neutral molecule, in the gas", "ligands": {"NCMe": "acetonitrile"}, "about": "Each species is calculated as one uncharged molecule in vacuum, in its lowest form found, whatever its form in a real solid, liquid or vapour. Molecules are chosen to fill series, and some have never been made.", "series": ["Loss of NCMe from MBr3(NCMe) as a neutral molecule, in the gas", "Loss of L from BBr3L as a neutral molecule, in the gas", "Loss of NCMe from B(NCMe)Z3 as a neutral molecule, in the gas"], "method": {"program": "The DFT code, in Gaussian basis sets, with all electrons and scalar relativity (X2C).", "structures": "Shapes, conformers and spins were searched with the learned potential OrbMol-v2. The lowest few of each spin were then relaxed in PBE0-D3(BJ), which also gave the harmonic vibrations. That used x2c-TZVPPall on C and H, and the energies' basis on other atoms.", "energies": "Single points on those structures, each with a search for lower electronic states, in x2c-TZVPPall (quadruple zeta from K on) with added diffuse functions, and with no counterpoise correction. Open shells are unrestricted, and so is a singlet where that lowers it. Each species has the spin that is lowest in ωB97M-V, which is the main method. ωB97M(2) is a double hybrid.", "CCSD(T)": "On restricted Hartree–Fock orbitals, in x2c-TZVPPall, plus MP2's change on going to x2c-QZVPPall with added diffuse functions. Hf to Hg instead have cc-pwCVTZ-PP and cc-pwCVQZ-PP, with core potentials. The valence is correlated, with any shells just under it, and the rest is frozen. It isn't extrapolated to a complete basis.", "thermal_terms": "An ideal gas at 1 bar, of rigid rotors with PBE0-D3(BJ)'s unscaled harmonic vibrations. The entropy of modes under about 100 cm⁻¹ is damped by Grimme's formula. Only one conformer counts, so entropies and free energies of floppy molecules are rough. All the methods share these terms, and the spin–orbit shift.", "charges_and_bond_orders": "Intrinsic charges and spin populations come from the DFT code's own form of intrinsic atomic orbitals, and bond orders are Wiberg–Mayer indices in similar orbitals.", "spin_orbit_coupling": "Only degenerate radicals' first-order lowering is counted, from their PBE0 orbitals, or for a free atom from the DFT code's built-in PBE atom."}, "check_against_measurements": "On 25 measured binding enthalpies of neutral ligands (mostly CO on transition metals, and amines and ethers on group 13), ωB97M-V is off by a mean of 13 kJ/mol (12%), and misses the marks that were set beforehand. Its changes between like molecules are 52% off, and 23 of the 27 clear ones have the right sign. The other methods' mean errors are PBE0-D3(BJ) 14% (a miss), r²SCAN-D4 17% (a miss), ωB97M(2) 27% (a miss), CCSD(T) 9.9% on 18. CCSD(T)'s leaves out 2 cases with a free Cu atom or opposed spins, withheld by a rule made after this check showed that such values can be far off.", "check_of_the_search": "Of 139 random reactions that were searched again, with 2.5 times the effort and other random starts, 0 of 263 species and 2 of 32 saddles came out over 4 kJ/mol lower. The largest fall in a barrier was 41 kJ/mol (13%). The reaction enthalpies moved by a mean of 0.1 kJ/mol (0.04%). That leaves out 1 whose repeat hadn't ended.", "products_less_reactants": {"enthalpy_at_298_K_kJ_per_mol": {"ωB97M-V": 43.8, "PBE0-D3(BJ)": 54.3, "r²SCAN-D4": 48.6, "ωB97M(2)": 44.5, "CCSD(T)": 41.6}, "agreement": "The 5 values agree on its sign. They span 13 kJ/mol, or 29% of ωB97M-V's.", "its_parts_kJ_per_mol": {"ωB97M-V electronic energy": 50.5, "spin–orbit shift": 0.0, "PBE0-D3(BJ) zero-point energy": -6.6, "heating to 298 K": -0.1}, "PBE0-D3(BJ)_entropy_at_298_K_J_per_mol_K": 152, "ωB97M-V_Gibbs_energy_at_1_bar_kJ_per_mol": {"298 K": -2, "500 K": -35, "700 K": -68}, "D3(BJ)_dispersion's_part_of_PBE0's_value_kJ_per_mol": 10.7}, "the_broken_bond_in_PBE0-D3(BJ)": {"ligand": "NCMe", "distances_Å": {"B–N": 1.543}, "bond_order": 0.78, "relaxed_force_constant_N_per_m": 232, "ligand's_intrinsic_charge_e": 0.45, "ligand's_Bader_charge_e": -0.02, "electronic_energy_to_part_the_unrelaxed_fragments_kJ_per_mol": 152, "their_relaxation_afterwards_kJ_per_mol": {"the rest": -90, "the ligand": -1}}, "ceilings_on_the_rate": {"method": "A rough ceiling, as no path was searched: the equilibrium constant, times the rate at which the two products would rejoin if every collision of hard spheres 5 Å across did so, and at most kT/h. A barrier to rejoining, a change of spin or the need to line up makes the real rate lower, perhaps by powers of ten. It's the forward rate alone, in the high-pressure limit, so a small molecule at a reactor's pressure can be far slower, and a surface far faster. The rates aren't checked against measurements, and an error of 10 kJ/mol changes one 8-fold at 300 °C. The methods share their entropies, whose error can be tenfold too, and isn't in the spread.", "200 °C": {"log10_of_the_rate_per_s": {"ωB97M-V": 13.0, "PBE0-D3(BJ)": 12.0, "r²SCAN-D4": 12.6, "ωB97M(2)": 13.0, "CCSD(T)": 13.0}, "spread_across_methods_in_powers_of_ten": 1.0, "at the cap that kT/h sets": ["ωB97M-V", "ωB97M(2)", "CCSD(T)"]}, "300 °C": {"log10_of_the_rate_per_s": {"ωB97M-V": 13.1, "PBE0-D3(BJ)": 13.1, "r²SCAN-D4": 13.1, "ωB97M(2)": 13.1, "CCSD(T)": 13.1}, "spread_across_methods_in_powers_of_ten": 0.0, "at the cap that kT/h sets": ["ωB97M-V", "r²SCAN-D4", "ωB97M(2)", "CCSD(T)"]}, "400 °C": "In every method it's at the cap that kT/h sets, 10^13.1 per s, so the energies don't limit it."}, "species": [{"species": "BBr3(NCMe)", "name": "(acetonitrile)tribromoboron", "formula": "C2H3BBr3N", "spin": "singlet", "starts_relaxed": {"by the learned potential": 40, "by DFT, until clearly higher": 2}, "in_PBE0-D3(BJ)": {"bonds_to_the_centre": [{"ligand": "Br", "count": 3, "distances_Å": {"B–Br": 1.991}, "bond_order": 0.98, "relaxed_force_constant_N_per_m": 195, "ligand's_intrinsic_charge_e": -0.15}, {"ligand": "NCMe", "count": 1, "distances_Å": {"B–N": 1.543}, "bond_order": 0.78, "relaxed_force_constant_N_per_m": 232, "ligand's_intrinsic_charge_e": 0.45}], "angles_degrees": {"Br–B–Br": [113], "Br–B–N": [105]}, "centre's_charge_e": {"intrinsic": -0.01, "Bader": 1.67}, "dipole_moment_D": 9.35, "highest_filled_level_eV": -7.1, "orbital_gap_eV": 5.45, "zero_point_energy_kJ_per_mol": 141.6, "entropy_at_298_K_J_per_mol_K": 414, "strongest_harmonic_infrared_bands_[cm⁻¹,km/mol]": [[287, 7], [692, 463], [1449, 29], [2473, 54], [3154, 9]], "atoms_Å": "B 0.000 0.000 0.000; Br -1.414 -1.148 0.805; Br -0.692 1.751 -0.647; Br 1.618 0.168 1.148; C 1.250 -2.007 -3.373; C 0.815 -1.305 -2.197; N 0.469 -0.749 -1.264; H 1.093 -1.377 -4.249; H 2.310 -2.246 -3.282; H 0.676 -2.928 -3.479"}}, {"species": "BBr3", "name": "boron tribromide", "formula": "BBr3", "spin": "singlet", "starts_relaxed": {"by the learned potential": 16, "by DFT, until clearly higher": 3}, "in_PBE0-D3(BJ)": {"bonds_to_the_centre": [{"ligand": "Br", "count": 3, "distances_Å": {"B–Br": 1.894}, "bond_order": 1.24, "relaxed_force_constant_N_per_m": 291, "ligand's_intrinsic_charge_e": 0.02}], "angles_degrees": {"Br–B–Br": [120]}, "centre's_charge_e": {"intrinsic": -0.05, "Bader": 1.67}, "dipole_moment_D": 0.0, "highest_filled_level_eV": -8.27, "orbital_gap_eV": 6.2, "zero_point_energy_kJ_per_mol": 15.8, "entropy_at_298_K_J_per_mol_K": 324, "strongest_harmonic_infrared_bands_[cm⁻¹,km/mol]": [[834, 570]], "atoms_Å": "B 0.000 0.000 0.000; Br 0.045 -1.893 -0.015; Br -1.156 0.911 1.192; Br 1.111 0.983 -1.178"}}, {"species": "MeCN", "name": "acetonitrile", "formula": "C2H3N", "smiles": "CC#N", "spin": "singlet"}], "run_times": ["search over shapes, conformers and spins, with the learned potential OrbMol-v2, 3 runs (4 to 10 atoms): 12 to 67 s each on 4 vCPUs (AMD EPYC).", "PBE0-D3(BJ) relaxations and vibrations, in the DFT code (10 atoms): 277 s on 8 vCPUs (AMD EPYC).", "single points in four functionals, with PBE0's charges and bond orders, in the DFT code (10 atoms): 136 s on 8 vCPUs (Intel Xeon).", "PBE0-D3(BJ) relaxations and vibrations, in the DFT code, 2 runs (4 to 6 atoms): 22 to 361 s each on 4 vCPUs (AMD EPYC).", "single points in four functionals, with PBE0's charges and bond orders, in the DFT code, 2 runs (4 to 6 atoms): 14 to 73 s each on 4 vCPUs (AMD EPYC).", "CCSD(T) in a triple-zeta basis, and MP2 in a quadruple-zeta one, in the DFT code (10 atoms): 195 s on 16 vCPUs (AMD EPYC).", "CCSD(T) in a triple-zeta basis, and MP2 in a quadruple-zeta one, in the DFT code (4 atoms): 27 s on 8 vCPUs (AMD EPYC).", "CCSD(T) in a triple-zeta basis, and MP2 in a quadruple-zeta one, in the DFT code (6 atoms): 6 s on 4 vCPUs (AMD EPYC).", "PBE0-D3(BJ) single points of the two unrelaxed fragments, in the DFT code (4 atoms): 16 s on 4 vCPUs (AMD EPYC)."]}